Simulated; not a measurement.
{"formula": "La4Ni3O8", "space_group": "I4/mmm", "property": "shifts of the vibrations at Γ with pressure", "method": {"name": "harmonic modes at Γ, from force constants by displacements in r²SCAN+U, in cells with 2% less and more volume, with the shape and atoms relaxed, in the same magnetic order", "program": "The DFT code, with our own scripts for the modes and their slopes", "known_error": "We haven't tested a magnet's slopes against measurement, but in 14 insulators without moments, half of 62 measured slopes, all under 10 cm⁻¹ per GPa, were met within 0.4."}, "notes": ["A Grüneisen parameter is −d ln ν/d ln V, and a slope is that times the frequency over the bulk modulus, both at zero pressure and 0 K.", "Under 50 cm⁻¹ neither a Grüneisen parameter nor a slope counts as a value, since a small error in the forces can change them much.", "In our tests, two codes' Grüneisen parameters differed by up to 0.15 for lines above 170 cm⁻¹, and mostly by up to 0.4 for those from 90 to 150, and none under 90 was compared. For a line near 90 cm⁻¹ that pressure softens fast, they were −5.9 and −4.4.", "Polar modes are taken at their transverse frequencies.", "The magnetic order lowers the symmetry, and so splits some lines. Their means are given.", "The remaining notes are on the crystal's structure and ground state.", "In our tests on oxides, the gap in r²SCAN with a U missed measured ones by 0.5 eV on average, and was about as often too wide as too narrow.", "r²SCAN+U can choose the wrong magnetic order, or give one to a crystal that really has none."], "caution": "The crystal's structure or ground state is in some doubt; see the notes after the results.", "structure": {"cell": {"a": 4.026, "c": 25.648}, "sites": [["La", "4e", 0, 0, 0.2993], ["La", "4e", 0, 0, 0.4339], ["Ni", "2a", 0, 0, 0], ["Ni", "4e", 0, 0, 0.1196], ["O", "4c", 0, 0.5, 0], ["O", "4d", 0, 0.5, 0.25], ["O", "8g", 0, 0.5, 0.1252]], "relaxed_in": "r²SCAN+U (U = 2.4 eV on Ni)", "starting_structure": "a measured one from the Crystallography Open Database"}, "values": {"highest_mode_slope_cm-1_per_GPa": 6.2, "highest_mode_gruneisen_parameter": 1.69, "least_gruneisen_parameter_of_modes_from_50_cm-1": 0.9, "modes": [{"frequency_cm-1": 44, "symmetry": "Eu", "allowed_in": "infrared", "gruneisen_parameter": null, "slope_cm-1_per_GPa": null, "kinetic_energy_and_motion": "La 82%"}, {"frequency_cm-1": 60, "symmetry": "Eg", "allowed_in": "Raman", "gruneisen_parameter": 3.0, "slope_cm-1_per_GPa": 1.3, "kinetic_energy_and_motion": "La 71%, Ni 19%"}, {"frequency_cm-1": 79, "symmetry": "A2u", "allowed_in": "infrared", "gruneisen_parameter": 2.3, "slope_cm-1_per_GPa": 1.3, "kinetic_energy_and_motion": "Ni 95%"}, {"frequency_cm-1": 112, "symmetry": "A2u", "allowed_in": "infrared", "gruneisen_parameter": 3.1, "slope_cm-1_per_GPa": 2.5, "kinetic_energy_and_motion": "La 53%, Ni 37%"}, {"frequency_cm-1": 114, "symmetry": "Eg", "allowed_in": "Raman", "gruneisen_parameter": 1.6, "slope_cm-1_per_GPa": 1.3, "kinetic_energy_and_motion": "La 96%"}, {"frequency_cm-1": 118, "symmetry": "A1g", "allowed_in": "Raman", "gruneisen_parameter": 1.0, "slope_cm-1_per_GPa": 0.8, "kinetic_energy_and_motion": "Ni 76%, La 18%"}, {"frequency_cm-1": 151, "symmetry": "Eu", "allowed_in": "infrared", "gruneisen_parameter": 1.6, "slope_cm-1_per_GPa": 1.8, "kinetic_energy_and_motion": "Ni 71%, O 29%"}, {"frequency_cm-1": 153, "symmetry": "Eg", "allowed_in": "Raman", "gruneisen_parameter": 2.0, "slope_cm-1_per_GPa": 2.2, "kinetic_energy_and_motion": "Ni 48%, La 33%, O 19%"}, {"frequency_cm-1": 154, "symmetry": "Eu", "allowed_in": "infrared", "gruneisen_parameter": 2.4, "slope_cm-1_per_GPa": 2.7, "kinetic_energy_and_motion": "La 43%, Ni 39%, O 18%"}, {"frequency_cm-1": 156, "symmetry": "A2u", "allowed_in": "infrared", "gruneisen_parameter": 1.2, "slope_cm-1_per_GPa": 1.4, "kinetic_energy_and_motion": "La 68%, Ni 28%"}, {"frequency_cm-1": 186, "symmetry": "A1g", "allowed_in": "Raman", "gruneisen_parameter": 0.9, "slope_cm-1_per_GPa": 1.2, "kinetic_energy_and_motion": "La 76%, Ni 22%"}, {"frequency_cm-1": 203, "symmetry": "B2u", "allowed_in": "neither Raman nor infrared", "gruneisen_parameter": 3.11, "slope_cm-1_per_GPa": 4.5, "kinetic_energy_and_motion": "O 100%"}, {"frequency_cm-1": 205, "symmetry": "B1g", "allowed_in": "Raman", "gruneisen_parameter": 2.62, "slope_cm-1_per_GPa": 3.9, "kinetic_energy_and_motion": "O 100%"}, {"frequency_cm-1": 229, "symmetry": "A1g", "allowed_in": "Raman", "gruneisen_parameter": 1.15, "slope_cm-1_per_GPa": 1.9, "kinetic_energy_and_motion": "La 100%"}, {"frequency_cm-1": 272, "symmetry": "A2u", "allowed_in": "infrared", "gruneisen_parameter": 1.5, "slope_cm-1_per_GPa": 2.9, "kinetic_energy_and_motion": "O 79%, Ni 17%"}, {"frequency_cm-1": 283, "symmetry": "Eu", "allowed_in": "infrared", "gruneisen_parameter": 1.94, "slope_cm-1_per_GPa": 3.9, "kinetic_energy_and_motion": "O 82%, Ni 16%"}, {"frequency_cm-1": 297, "symmetry": "B2u", "allowed_in": "neither Raman nor infrared", "gruneisen_parameter": 1.81, "slope_cm-1_per_GPa": 3.9, "kinetic_energy_and_motion": "O 100%"}, {"frequency_cm-1": 305, "symmetry": "Eu", "allowed_in": "infrared", "gruneisen_parameter": 1.93, "slope_cm-1_per_GPa": 4.2, "kinetic_energy_and_motion": "O 88%"}, {"frequency_cm-1": 312, "symmetry": "Eg", "allowed_in": "Raman", "gruneisen_parameter": 1.91, "slope_cm-1_per_GPa": 4.2, "kinetic_energy_and_motion": "O 82%, Ni 18%"}, {"frequency_cm-1": 317, "symmetry": "B1g", "allowed_in": "Raman", "gruneisen_parameter": 1.68, "slope_cm-1_per_GPa": 3.8, "kinetic_energy_and_motion": "O 100%"}, {"frequency_cm-1": 332, "symmetry": "Eu", "allowed_in": "infrared", "gruneisen_parameter": 1.91, "slope_cm-1_per_GPa": 4.5, "kinetic_energy_and_motion": "O 84%, Ni 15%"}, {"frequency_cm-1": 390, "symmetry": "A1g", "allowed_in": "Raman", "gruneisen_parameter": 1.44, "slope_cm-1_per_GPa": 4.0, "kinetic_energy_and_motion": "O 92%"}, {"frequency_cm-1": 404, "symmetry": "A2u", "allowed_in": "infrared", "gruneisen_parameter": 1.19, "slope_cm-1_per_GPa": 3.5, "kinetic_energy_and_motion": "O 97%"}, {"frequency_cm-1": 448, "symmetry": "Eg", "allowed_in": "Raman", "gruneisen_parameter": 1.1, "slope_cm-1_per_GPa": 3.5, "kinetic_energy_and_motion": "O 100%"}, {"frequency_cm-1": 482, "symmetry": "A2u", "allowed_in": "infrared", "gruneisen_parameter": 0.98, "slope_cm-1_per_GPa": 3.4, "kinetic_energy_and_motion": "O 94%"}, {"frequency_cm-1": 486, "symmetry": "Eg", "allowed_in": "Raman", "gruneisen_parameter": 1.66, "slope_cm-1_per_GPa": 5.8, "kinetic_energy_and_motion": "O 88%; stretches Ni–O"}, {"frequency_cm-1": 487, "symmetry": "Eu", "allowed_in": "infrared", "gruneisen_parameter": 1.65, "slope_cm-1_per_GPa": 5.8, "kinetic_energy_and_motion": "O 88%; stretches Ni–O"}, {"frequency_cm-1": 514, "symmetry": "Eu", "allowed_in": "infrared", "gruneisen_parameter": 1.69, "slope_cm-1_per_GPa": 6.2, "kinetic_energy_and_motion": "O 87%; stretches Ni–O"}], "bulk_modulus_GPa": 140, "percent_change_of_axes_for_1_percent_of_volume": {"a": 0.27, "c": 0.46}}, "measured": ["Measured: bulk modulus 134 GPa (synchrotron powder XRD in a diamond anvil cell)."], "ground_state": {"method": "r²SCAN+U", "program": "dft", "energy_above_hull_meV_per_atom": 122, "magnetic_order": "antiferromagnetic"}, "notes_on_the_results": {"notes": ["A separate calculation of its harmonic spectrum, by frozen waves, found no imaginary mode at its own wavevectors.", "The remaining notes are on the crystal's structure and ground state.", "The lowest calculated mixture of competing phases rests on the fitted energy of Ni, with which that metal's compounds are usually off by 0.1 eV for each of its atoms, and seldom by over 0.3. Alloys and other metal-rich compounds of Ni are left out in r²SCAN+U, and one of them might lower the mixture."]}, "run_times": {"this_property": ["r²SCAN+U relaxation in a fixed cell, 6 runs (30 atoms, 100 k-points, spin-polarised): from 37 s (1 step) to 67 s (4 steps) on 16 vCPUs (AMD EPYC), summing to 5.5 min.", "r²SCAN+U finite-difference Γ-point phonons with their ground state, 4 runs (30 atoms, spin-polarised): from 78 min (60 k-points) to 3.9 h (280 k-points) on 16 vCPUs (AMD EPYC), summing to 12 h.", "Together these used 190 vCPU-hours."]}}